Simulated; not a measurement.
{"formula": "LiInSe2", "space_group": "I-42d", "property": "effective masses", "method": {"name": "r²SCAN+rVV10 without spin–orbit coupling or phonons, as the bare bands' conductivity masses, averaged over each edge's carriers at 300 K", "program": "The DFT code and BoltzTraP2 26.3.1", "known_error": "In our tests against HSE06 with spin–orbit coupling, r²SCAN's mean masses were 8% off for the electrons of 12 semiconductors and 13% off for the holes of nine, which were mostly too light."}, "notes": ["A carrier's mass is the harmonic mean over directions.", "The distance to the next band is the least at one k-point, among the states within 0.1 eV of the edge.", "Spin–orbit coupling on its heavy atoms can change the masses markedly.", "The remaining notes are on the crystal's structure and ground state.", "The gap in r²SCAN+rVV10 is typically 20 to 30% too narrow, by our tests."], "values": {"electron_mass_mₑ": 0.26, "electron_masses_by_direction_mₑ": {"in the ab plane": 0.25, "along c": 0.27}, "electron_density_of_states_mass_mₑ": 0.25, "effective_density_of_conduction_states_at_300_K_per_cm3": 3.1e+18, "conduction_bottom_at": "Γ", "distance_to_the_next_conduction_band_eV": 1.27, "hole_mass_mₑ": 0.93, "hole_masses_by_direction_mₑ": {"in the ab plane": 0.96, "along c": 0.89}, "hole_density_of_states_mass_mₑ": 1.2, "effective_density_of_valence_states_at_300_K_per_cm3": 3.4e+19, "valence_top_at": "Γ", "distance_to_the_next_valence_band_eV": 0.01}, "structure": {"cell": {"a": 5.948, "c": 11.687}, "sites": [["Li", "4a", 0, 0, 0], ["In", "4b", 0, 0, 0.5], ["Se", "8d", 0.241, 0.25, 0.125]], "relaxed_in": "r²SCAN+rVV10", "starting_structure": "a calculated one from the Materials Project"}, "ground_state": {"method": "r²SCAN+rVV10", "program": "dft", "energy_above_hull_meV_per_atom": 0, "magnetic_order": "none"}, "run_times": {"this_property": ["r²SCAN+rVV10 single point with band energies (8 atoms, 75 k-points, bands at 30 k-points): 12 s on 4 vCPUs (AMD EPYC).", "r²SCAN+rVV10 single point with band energies, 5 runs (8 atoms, 75 k-points): from 9 s (bands at 181 k-points) to 15 s (bands at 256 k-points) on 16 vCPUs (AMD EPYC), summing to 63 s.", "BoltzTraP2, band interpolation and Boltzmann transport (8 atoms, 4 bands, 578 irreducible k-points): 14 s on 4 vCPUs (Intel Xeon).", "Together these used 19 vCPU-minutes."]}}